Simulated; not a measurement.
{"formula": "YPtAl2", "space_group": "Cmcm", "property": "relaxed structure and formation energy", "method": {"name": "r²SCAN", "program": "dft", "known_error": "On alloys and other crystals with few anions or none in our tests, it missed measured formation enthalpies by 0.05 eV per atom and volumes by 1.5% on average. Its competing phases and elements may have used one too. Put on one zero, their energies agreed within 0.13 meV per atom in nine of ten, but about one magnetic run in fifty ended in another state."}, "notes": ["A learned potential took the relaxation's first steps, and DFT finished it. No distortion of lower symmetry was looked for, except any that an order of spins or orbitals brings, so the crystal may be unstable against one.", "The values with spin–orbit coupling rest on a further run, with no atom moved. All the others leave it out.", "The hull is built from a list of measured and predicted phases of these elements, in the same method. Most of those were relaxed by a learned potential and then loosely by DFT, which in a few left the potential's cell as it was.", "In our tests the cohesive energies of 22 transition metals missed by 0.4 eV per atom on average, and a compound carries its elements' errors in proportion.", "The states at the Fermi level are averaged over about 0.1 eV.", "The formation energy is relative to hcp Y (ferromagnetic in r²SCAN, unlike the real metal; the moments lower that metal by about 40 meV per Y atom), fcc Pt and fcc Al.", "Our list of phases has no other structure of this formula, so none was compared."], "values": {"formation_energy_eV_per_atom": -1.08, "energy_above_hull_meV_per_atom": 0, "cohesive_energy_eV_per_atom": 5.33, "band_gap_eV": 0.0, "states_at_fermi_level_per_eV_per_atom": 0.33, "unenhanced_sommerfeld_coefficient_mJ_per_K2_per_mol_of_atoms": 0.77, "density_g_per_cm3": 7.38, "volume_Å3_per_atom": 19.02, "magnetic_order": "none", "formation_energy_with_spin_orbit_eV_per_atom": -1.075, "band_gap_with_spin_orbit_eV": 0.0, "states_at_fermi_level_with_spin_orbit_per_eV_per_atom": 0.34, "dimensions_of_bonding": 3, "is_polar": false, "nearest_neighbours_Å": {"Pt–Al": 2.55, "Y–Pt": 2.91}, "neighbours": {"Y": "3 Pt (1 at 2.91 and 2 at 3.10 Å), 10 Al (4 at 3.11, 2 at 3.22 and 4 at 3.38 Å) and 2 Y at 3.75 Å", "Pt": "6 Al (2 at 2.55 and 4 at 2.60 Å) and 3 Y (1 at 2.91 and 2 at 3.10 Å)", "Al": "3 Pt (1 at 2.55 and 2 at 2.60 Å), 4 Al (1 at 2.72, 2 at 3.06 and 1 at 3.19 Å) and 5 Y (2 at 3.11, 1 at 3.22 and 2 at 3.38 Å)"}, "lowest_mixture_of_other_formulas": [{"formula": "YPtAl", "space_group": "Pnma", "share_of_atoms": 0.405, "formation_energy_eV_per_atom": -1.241, "structure_is_from": "the Materials Project"}, {"formula": "Y4Pt9Al24", "space_group": "P-1", "share_of_atoms": 0.37, "formation_energy_eV_per_atom": -0.993, "structure_is_by_analogy": true}, {"formula": "Y3PtAl5", "space_group": "P-62m", "share_of_atoms": 0.225, "formation_energy_eV_per_atom": -0.804, "structure_is_by_analogy": true}], "energy_above_that_mixture_meV_per_atom": -29}, "structure": {"cell": {"a": 4.228, "b": 10.358, "c": 6.949}, "sites": [["Y", "4c", 0, 0.0683, 0.25], ["Pt", "4c", 0, 0.7874, 0.25], ["Al", "8f", 0, 0.3506, 0.0544]], "relaxed_in": "r²SCAN", "before_relaxation": {"source": "a calculated one from the Alexandria database", "space_group": "Cmcm", "cell": {"a": 4.262, "b": 10.339, "c": 6.954}, "sites": [["Y", "4c", 0, 0.0704, 0.25], ["Pt", "4c", 0, 0.788, 0.25], ["Al", "8f", 0, 0.3547, 0.0538]]}}, "notes_on_the_results": {"notes": ["The relaxed crystal is itself among the listed phases, one built by analogy.", "No lower state came from starting with parallel spins."]}, "run_times": {"relaxation_and_ground_state": ["The learned potential PET-MAD, first guess at the structure, which DFT may not use (8 atoms): 16 s on 4 vCPUs (AMD EPYC).", "r²SCAN single point, 5 runs (8 atoms): from 8 s (240 k-points, light settings) to 16 s (576 k-points) on 4 vCPUs (AMD EPYC), summing to 62 s.", "r²SCAN relaxation, 2 runs (8 atoms): 10 s (240 k-points, 5 steps) and 16 s (576 k-points, 7 steps) on 16 vCPUs (AMD EPYC).", "r²SCAN single point with band energies (8 atoms, 288 k-points, bands at 261 k-points): 13 s on 16 vCPUs (AMD EPYC).", "r²SCAN single point with density of states (8 atoms, 144 k-points, 1,152-point k-mesh for the density of states): 7 s on 16 vCPUs (AMD EPYC).", "r²SCAN+SOC single point with density of states (8 atoms, 144 k-points, 1,152-point k-mesh for the density of states): 19 s on 16 vCPUs (AMD EPYC).", "Together these used 23 vCPU-minutes."]}}